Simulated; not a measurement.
{"formula": "La3CrN5", "space_group": "I4/mcm", "property": "large polarons", "method": {"name": "r²SCAN, by Fröhlich's model and Feynman's solution of it, from the band masses, the Born charges and the vibrations at Γ", "program": "dft", "known_error": "In our tests on six simple semiconductors and halides, the electrons' coupling lay within 20% of the value that follows from measurements in five (listed by Devreese, arXiv:cond-mat/0004497) and was half of it in CuCl (whose measured phonon we took from memory), and holes, edges of d or f bands and compounds of Pb, Bi or Po weren't tested."}, "caution": "Some of these results are doubtful; see the notes after them.", "structure": {"cell": {"a": 6.866, "c": 11.27}, "sites": [["La", "4a", 0, 0, 0.25], ["La", "8h", 0.1749, 0.6749, 0], ["Cr", "4b", 0, 0.5, 0.25], ["N", "4c", 0, 0, 0], ["N", "16l", 0.1412, 0.6412, 0.3428]], "relaxed_in": "r²SCAN", "starting_structure": "a calculated one from the Alexandria database"}, "values": {"electron_frohlich_coupling": null, "electron_polaron_binding_meV": null, "electron_polaron_mass_m_e": null, "hole_frohlich_coupling": null, "hole_polaron_binding_meV": null, "hole_polaron_mass_m_e": null, "mean_longitudinal_polar_phonon_meV": null}, "ground_state": {"method": "r²SCAN", "program": "dft", "energy_above_hull_meV_per_atom": 0, "magnetic_order": "none"}, "notes_on_the_results": {"notes": ["A vibration at Γ is imaginary, at 61i cm⁻¹, so the crystal would distort. That vibration's kinetic energy is 53% La and 45% N. The model can't be solved with that vibration. ε∞, which doesn't depend on the vibrations, is 9.45.", "The remaining notes are on the crystal's structure and ground state.", "At its size, the gap in r²SCAN is typically 20 to 40% too narrow, by our tests, and can be under half the real one."]}, "run_times": {"this_property": ["r²SCAN DFPT Γ-point phonons, permittivity and Born charges with their ground state (18 atoms, 144 k-points, further k-points of its own for the field's response): 3.1 min on 16 vCPUs (Intel Xeon).", "r²SCAN single point with band energies, 2 runs (18 atoms, 5×5×5 k-mesh): 17 s (bands at 49 k-points) and 18 s (bands at 50 k-points) on 16 vCPUs (Intel Xeon).", "r²SCAN single point with band energies, 4 runs (18 atoms, 5×5×5 k-mesh): from 23 s (bands at 1 k-point) to 34 s (bands at 17 k-points) on 4 vCPUs (Intel Xeon), summing to 1.9 min.", "Together these used 67 vCPU-minutes."]}}